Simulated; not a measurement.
{"formula": "Mg3Ni9C2P", "space_group": "P-3m1", "property": "electric field gradients and quadrupole couplings", "method": {"name": "r²SCAN", "program": "our DFT code", "known_error": "In our tests on 74 crystals, 83 quadrupole couplings of various elements lay typically 10% from the measured ones, and within 25% four times in five, though small ones can be far off."}, "notes": ["The gradients are for atoms at rest. Vzz is the tensor's principal value of largest size. A coupling is the size of eQVzz/h, for the isotope's tabulated quadrupole moment Q (Stone, IAEA, INDC(NDS)-0833, 2021). A site's number counts its element's sites in the structure's order."], "caution": "Some of these results are doubtful; see the notes after them.", "structure": {"cell": {"a": 5.187, "c": 7.602}, "sites": [["Mg", "1a", 0, 0, 0], ["Mg", "2d", "1/3", "2/3", 0.3881], ["Ni", "3e", 0.5, 0, 0], ["Ni", "6i", 0.1627, 0.8373, 0.7166], ["C", "2d", "1/3", "2/3", 0.8507], ["P", "1b", 0, 0, 0.5]], "relaxed_in": "r²SCAN", "starting_structure": "a calculated one from the Alexandria database"}, "values": {"sites": {"Mg1": {"Vzz_1e21_V_per_m2": -0.12, "asymmetry": 0.0, "Vzz_axis": "along c", "isotope": "25Mg", "quadrupole_coupling_size_MHz": 0.589, "highest_NQR_line_MHz": 0.177}, "Mg2": {"Vzz_1e21_V_per_m2": 0.55, "asymmetry": 0.0, "Vzz_axis": "along c", "isotope": "25Mg", "quadrupole_coupling_size_MHz": 2.67, "highest_NQR_line_MHz": 0.8}, "Ni1": {"Vzz_1e21_V_per_m2": -1.63, "asymmetry": 0.09, "isotope": "61Ni", "quadrupole_coupling_size_MHz": 6.4, "highest_NQR_line_MHz": 3.21}, "Ni2": {"Vzz_1e21_V_per_m2": 2.37, "asymmetry": 0.24, "isotope": "61Ni", "quadrupole_coupling_size_MHz": 9.3, "highest_NQR_line_MHz": 4.69}, "C": {"Vzz_1e21_V_per_m2": -0.1, "asymmetry": 0.0}, "P": {"Vzz_1e21_V_per_m2": -5.08, "asymmetry": 0.0}}}, "ground_state": {"method": "r²SCAN", "program": "our DFT code", "energy_above_hull_meV_per_atom": 68, "magnetic_order": "none"}, "notes_on_the_results": {"notes": ["The gradient at Ni1 and Ni2 is less sure than the known error says. In our repeats of gradients over 0.3 × 10²¹ V/m² that passed our other checks, our DFT code's and VASP's sizes differed by over a quarter at 17 of 48 sites of Ni and 12 of 44 of Ir, against 4% of all others.", "At Ni1, Ni2, C and P, a coarser mesh of k-points may change the gradient by up to a quarter, or by 0.04 × 10²¹ V/m² where it is small."]}, "run_times": {"this_property": ["Our DFT code, r²SCAN single point with electric field gradients, 2 runs (15 atoms): 15 s (700 k-points) and 24 s (1,152 k-points) on 16 vCPUs (Intel Xeon)."]}}